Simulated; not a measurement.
{"subject": "Segregation of F as an interstitial to the coincidence interface of Pnma NiSi(010) with Ta-terminated WC-type TaN(0001)", "series": ["Guests as interstitials at the coincidence interface of Pnma NiSi(010) with Ta-terminated WC-type TaN(0001), in which the guest changes", "F as an interstitial at the interfaces of NiSi (MnP type), in which the other material or the faces that meet changes"], "method": "Plane-wave PAW r²SCAN, at a cutoff of 570 eV, with no spin–orbit coupling, zero-point energy or entropy. The periodic cell has 277 sites and one guest for every 1.42 nm² of the interface, 7.6 Å from its images. Its size is fixed, and its second interface, whose atoms are held, is 12.4 Å away across the NiSi. The learned potential PET-MAD proposed forms at the interface from 66 starts. r²SCAN relaxed 7 of those forms, mostly the likeliest to be lowest. The perfect crystal, in a cell of 96 sites, was searched likewise. The potential also started the guest on the host's sites, with that atom pushed into a hole or onto the face, and in further holes. Forms that DFT found lower from those are included. Throughout, the perfect crystal included, the guest is an added atom. It may prefer another sort of site, which isn't compared here. A guest beside a vacancy wasn't tried, and a large one may lie lower there. Nor was it tried on the sites of the TaN or inside that, where it may lie lower. Relaxations ran to 0.015 eV/Å, looser than the program's default, on 3 k-points with a Gaussian smearing of 0.25 eV. Each energy is a single point on 19 k-points, at a smearing of 0.15 eV, with a search for lower electronic states, extrapolated to no smearing. In those the program solves a few k-points and interpolates to the rest, which isn't its default, and the search's trials take a coarser mesh. The other cells' meshes are about as dense. The other methods are such single points on r²SCAN's lowest structures, scaled to their own volume of NiSi: PBEsol (510 eV, lengths × 0.9978) and RPBE (510 eV, lengths × 1.0162). Neighbours are an element's atoms up to 1.25 times as far as its nearest. A segregation energy is a form's energy less that of the guest's lowest form in the perfect crystal, so a negative one means that the interface binds it. Whether the guest would dissolve or precipitate isn't tested.", "known_errors": "In our tests on 6 cases at interfaces, twice the area moved the lowest segregation energy by 0.04 eV on average (8% of the mean size, and at most 0.11 eV), and the change in the work of separation by 0.07 eV on average (8% of the mean size, and at most 0.18 eV). Harder searches on other potentials found a form over 0.05 eV lower, in the bulk or at the interface, in none of 20 random cases, and on the faces in 4 of 20. None of those tests had a compound wire or SiO2. An added guest in a conducting compound has many forms. ", "lab_check": "Too few measurements could be compared to pass or fail our segregation energies at interfaces. Against the only one, a loosely measured enthalpy at Al's interface with Al₂O₃, r²SCAN bound the guest too weakly, by 57% of the measured size.", "clean_interface": {"method": "r²SCAN", "surface_cells_of_wire_and_partner": [5, 19], "angle_between_their_shortest_lattice_vectors_deg": 7.4, "wire_strain_percent": 0, "partner_principal_strains_percent": [3.5, -3.0], "wire_thickness_A": 12.4, "partner_thickness_A": 10.9, "wire_atoms_in_a_full_layer": 20, "wire_atoms_added_at_the_interface": 4, "wires_outer_layers": [{"atoms": 24, "spacing_from_the_partners_first_layer_A": 2.2}], "pairs_across_the_interface": {"Ni-N": {"shortest_A": 3.49}, "Ni-Ta": {"shortest_A": 2.49, "within_3.53_A": {"pairs_per_nm2": 27.4, "mean_A": 2.88}}, "Si-N": {"shortest_A": 3.63}, "Si-Ta": {"shortest_A": 2.53, "within_3.37_A": {"pairs_per_nm2": 25.3, "mean_A": 2.79}}}, "work_of_separation_J_m2": 4.55, "parted_face": "The faces keep the interface's own arrangement or number of atoms, so they aren't both perfect.", "work_of_adhesion_against_a_perfect_face_J_m2": 4.51, "work_of_parting_one_layer_within_the_wire_J_m2": 3.08, "found_by": "learned potentials' searches over translations and the number of the wire's formula units, with the lowest forms relaxed in r²SCAN. The orientation and termination were chosen, and the interface was kept sharp.", "antisites": "The clean interface already has Si near a site of the crystal's Ni (1.1 Å from the plane). Sites here are named by their atoms in the clean cell. So a guest or vacancy in such an atom's place is really on the other sublattice, and its binding includes that antisite's removal, while the other element in its place restores the crystal's order."}, "in_the_perfect_crystal": [{"form": "interstitial", "r²SCAN": {"nearest_site_of_the_clean_cell_A": 0.79, "guest_to_neighbours_A": {"Si": [1.63], "Ni": [1.98, 2.13]}, "guest_Voronoi_volume_A3": 11.4, "largest_move_of_the_host_A": 0.86, "guest_Bader_charge_e": -0.93}}, {"form": "interstitial", "r²SCAN": {"nearest_site_of_the_clean_cell_A": 1.02, "guest_to_neighbours_A": {"Si": [1.67], "Ni": [2.0, 2.15, 2.15]}, "guest_Voronoi_volume_A3": 11.0, "largest_move_of_the_host_A": 0.65, "guest_Bader_charge_e": -0.93, "above_the_lowest_eV": 0.11}}], "at_the_interface": [{"form": "near a site of Ni, whose atom it has pushed into a hole, on the plane", "such_places_per_nm2": 0.7, "r²SCAN": {"site_without_the_guest": {"neighbours": "4 Si at a mean 2.39 Å, 3 Ni at a mean 2.58 Å and 3 Ta at a mean 2.85 Å", "Voronoi_volume_A3": 13.2}, "guest_to_the_pushed_atom_A": 2.85, "guest_off_that_site_A": 1.17, "guest_to_neighbours_A": {"Ta": [2.09, 2.11, 2.16], "N": [2.65], "Ni": [2.71, 2.85, 3.27], "Si": [2.76, 2.85, 3.06, 3.18, 3.29]}, "guest_Voronoi_volume_A3": 13.4, "largest_move_of_the_host_but_for_the_pushed_atom_A": 0.36, "guest_Bader_charge_e": -0.79, "segregation_energy_eV": -2.51}}, {"form": "interstitial, on the plane", "such_places_per_nm2": 0.7, "r²SCAN": {"nearest_site_of_the_clean_cell_A": 1.6, "guest_to_neighbours_A": {"Ni": [2.08], "Ta": [2.1, 2.1, 2.17], "N": [2.61], "Si": [2.69, 3.02, 3.03, 3.05]}, "guest_Voronoi_volume_A3": 11.8, "largest_move_of_the_host_A": 1.1, "guest_Bader_charge_e": -0.81, "segregation_energy_eV": -2.35}}, {"form": "interstitial, 0.3 Å from the plane, towards the TaN", "such_places_per_nm2": 0.7, "r²SCAN": {"nearest_site_of_the_clean_cell_A": 1.83, "guest_to_neighbours_A": {"Ta": [2.04, 2.05, 2.08], "Si": [2.62, 2.74, 3.2], "Ni": [2.69, 2.75, 3.33], "N": [2.78, 2.87, 2.92]}, "guest_Voronoi_volume_A3": 12.0, "largest_move_of_the_host_A": 0.31, "guest_Bader_charge_e": -0.83, "segregation_energy_eV": -2.12}}, {"form": "interstitial, 0.2 Å from the plane, towards the TaN", "such_places_per_nm2": 0.7, "r²SCAN": {"nearest_site_of_the_clean_cell_A": 1.57, "guest_to_neighbours_A": {"Ta": [2.05, 2.1, 2.11], "Ni": [2.15], "N": [2.78, 2.79, 3.08], "Si": [2.8, 2.82, 3.02, 3.13]}, "guest_Voronoi_volume_A3": 11.7, "largest_move_of_the_host_A": 0.59, "guest_Bader_charge_e": -0.84, "segregation_energy_eV": -1.96}}, {"form": "interstitial, 2.1 Å from the plane", "such_places_per_nm2": 0.7, "r²SCAN": {"nearest_site_of_the_clean_cell_A": 1.23, "guest_to_neighbours_A": {"Si": [1.68], "Ni": [2.09, 2.42]}, "guest_Voronoi_volume_A3": 12.0, "largest_move_of_the_host_A": 0.87, "guest_Bader_charge_e": -0.94, "segregation_energy_eV": -1.67}}, {"form": "near a site of Si, whose atom it has pushed into a hole, on the plane", "such_places_per_nm2": 0.7, "r²SCAN": {"site_without_the_guest": {"neighbours": "5 Ni at a mean 2.44 Å, 3 Si at a mean 2.85 Å and 3 Ta at a mean 2.81 Å", "Voronoi_volume_A3": 13.1}, "guest_to_the_pushed_atom_A": 2.57, "guest_off_that_site_A": 1.11, "guest_to_neighbours_A": {"Ta": [2.11, 2.12, 2.14], "Si": [2.57, 3.07, 3.15], "N": [2.67], "Ni": [2.69, 2.94, 2.96, 3.23, 3.23]}, "guest_Voronoi_volume_A3": 13.0, "largest_move_of_the_host_but_for_the_pushed_atom_A": 0.6, "guest_Bader_charge_e": -0.8, "segregation_energy_eV": -1.47}}], "lowest_form": {"segregation_energy_eV": {"r²SCAN": -2.51, "PBEsol": -2.45, "RPBE": -2.21}, "agreement": "The methods agree on the sign. In r²SCAN, PBEsol and RPBE the interface binds the guest. They span 0.30 eV, or 12% of the largest."}, "cohesion": {"method": "The cell is parted between its two materials by 13 Å of vacuum, with a dipole correction, and relaxed. The change in the work of separation is the guest's energy on the faces less that in its lowest form at the interface (Rice and Wang's measure), so a positive one strengthens it and a negative one embrittles it. This is ideal brittle parting, with no plasticity, and it matters only as far as the guest gathers there. r²SCAN relaxed 10 of the potential's forms on the faces. The two materials stay joined at the cell's second interface.", "lab_check": "This sort missed its lab check, of the sign of a guest's effect on adhesion. With the guest in the lowest form that counted on either face, r²SCAN (in some cases r²SCAN+rVV10) had the right sign in 12 of 13 cases where it lowers a measured adhesion, and in 6 of 11 where it raises one (3 of 11 before we found values on oxides' faces unsound, and stopped counting them). With the guest kept on the wire's face those were 9 of 13 and 9 of 11. Most of the measurements are loose, and a bare face can be far more reactive than a real one.", "doubts": ["Some of these results are doubtful; see the notes after them."], "with_the_guest_on_the_face_of_the_wire": {"form": "added, 2.0 Å beyond the outermost plane of the face of NiSi", "r²SCAN": {"guest_to_neighbours_A": {"Si": [1.61]}, "largest_move_of_the_host_A": 0.46, "guest_Bader_charge_e": -0.88, "change_in_work_function_eV": 0.24, "segregation_energy_eV": -4.91}, "change_in_work_of_separation_eV_per_guest": {"r²SCAN": -2.4, "PBEsol": -2.52, "RPBE": -2.58}, "at_this_coverage": {"r²SCAN": {"J_m2": -0.27, "percent_of_the_clean_work": -5.9}}, "agreement": "The methods agree on the sign. In r²SCAN, PBEsol and RPBE it lowers the work of this parting, which isn't the easiest. They span 0.18 eV, or 7% of the largest."}, "with_the_guest_on_the_face_of_the_other_material": {"form": "added, 1.3 Å beyond the outermost plane of the face of TaN", "r²SCAN": {"guest_to_neighbours_A": {"Ta": [2.19, 2.2, 2.2], "N": [2.79]}, "largest_move_of_the_host_A": 0.05, "guest_Bader_charge_e": -0.78, "change_in_work_function_eV": -0.06, "segregation_energy_eV": -5.71}, "change_in_work_of_separation_eV_per_guest": {"r²SCAN": -3.21, "PBEsol": -3.25, "RPBE": -3.16}, "at_this_coverage": {"r²SCAN": {"J_m2": -0.36, "percent_of_the_clean_work": -7.9}}, "agreement": "The methods agree on the sign. In r²SCAN, PBEsol and RPBE it lowers the work of separation of the interface. They span 0.09 eV, or 3% of the largest."}, "notes_on_the_results": {"doubts": ["In r²SCAN, on the faces, the cell without the guest is magnetic, which may be an artefact.", "The clean NiSi parts more easily within itself, so this isn't where the joint would break, and its own atoms may also gain by staying on the other face."]}}, "structure": {"about": "The lowest form at the interface, relaxed in r²SCAN, in Å, from the guest outwards. The interface is normal to z.", "cell": [[5.11, 5.57, 0.0], [-15.33, 11.14, 0.0], [-0.8, 1.39, 23.283]], "atoms": "F 0.00 0.00 0.00; Ta -0.26 1.69 1.21; Ta -1.40 -1.00 1.23; Ta 1.64 -0.68 1.23; N 0.03 0.00 2.65; Ni -1.99 1.55 -0.99; Si 1.46 -2.11 -1.02; Si 2.63 0.66 -0.87; Ni 1.33 -0.06 -2.52; Si -1.38 0.16 -2.73; Si -1.10 -2.80 -1.04; Ni 1.50 2.78 -0.85; Si -3.11 -0.46 -0.97; Ni -0.06 -1.82 -2.95; Ta 0.56 -3.33 1.11; Ta 2.71 1.97 1.29; Si -0.72 3.41 -0.88; Ta -3.23 1.30 1.26; Si 1.07 2.04 -3.04; N -1.04 -2.62 2.68; N 1.10 2.63 2.68; N -1.84 2.32 2.66; N -2.92 -0.32 2.70; N 1.92 -2.34 2.62; N 3.01 0.28 2.67; Ni -2.45 -1.90 -2.78; Ta -1.30 -0.98 4.09; Ta -0.23 1.66 4.10; Ta 1.66 -0.69 4.08; Si 4.02 -1.81 -1.05; Ni 2.51 -2.32 -3.00; Ni -0.07 0.56 -4.58; Si 3.48 -0.01 -3.11; Ta -4.32 -1.26 1.25; Ta -2.15 3.98 1.20; Ta 4.59 -0.39 1.17; Ta 3.53 -3.01 1.17; Ni -4.16 2.49 -0.74; Ni 0.09 4.07 -2.87; Ni -2.55 3.29 -2.75; Si 0.79 -3.92 -3.04; Si 1.49 -1.11 -4.68; Ni 2.23 -4.38 -1.20; Ni 4.85 0.54 -1.35; Ta 0.59 -3.32 4.06; Si -0.97 2.76 -4.42; Ta 2.73 1.95 4.11; Ni -2.63 1.23 -4.47; Si -4.24 1.69 -2.81; Ta -3.19 1.36 4.12; Ni -5.27 0.26 -1.06; Ni 2.42 1.14 -4.75; N 0.06 0.00 5.52; Si -1.10 -2.86 -4.61; N 0.86 -4.99 2.64; N -0.78 4.98 2.70; Si -3.45 -0.93 -4.55; N -4.81 2.07 2.69; Si -3.57 4.63 -0.94; N 4.92 -2.04 2.62; Ta -4.27 -1.28 4.12; Ni 5.03 -1.58 -3.04; Ta -2.11 4.00 4.11; Ta 4.63 -0.39 4.07; Ta 3.56 -3.02 4.07; N -1.01 -2.64 5.53; N 1.13 2.64 5.54; Ta 2.49 -5.60 1.23; N -2.91 -0.30 5.55; N 1.94 -2.35 5.51; N -1.83 2.34 5.55; N 3.02 0.29 5.53; Si 4.53 -4.33 -0.90; Si -1.75 5.47 -2.72; Ta -6.14 1.09 1.25; Si -1.71 -0.05 -6.17; Ta -5.12 3.80 1.23; Ni -0.09 -1.63 -6.31; N -3.73 4.69 2.70; Si 6.43 -1.04 -1.03; Si 0.81 1.80 -6.30; N 3.85 -4.68 2.67; Si 4.02 -2.86 -4.68; Ni 2.35 -4.40 -4.69; Ni -5.24 0.50 -4.44; Si -6.33 2.60 -0.94; Ni 4.94 0.47 -4.81; Ni -5.27 3.93 -2.63; Si 3.29 -5.60 -2.96; Ta -1.28 -0.98 6.98; Ta -0.21 1.66 6.97; Ni -2.63 -2.26 -6.29; Ta 6.57 -2.70 1.12; Ta 1.67 -0.68 6.97; Si 3.29 -0.14 -6.43; Ni 2.46 -2.31 -6.41; Si -3.64 4.53 -4.32; Ni -0.06 4.00 -6.12; Ni -2.64 3.31 -6.04; Ta 2.48 -5.66 4.09; Si 5.69 -3.78 -2.93; Ta -6.14 1.08 4.13; N 0.87 -4.98 5.52; Si 0.78 -3.80 -6.42; N -0.76 4.98 5.56; Ta -5.06 3.72 4.13; Ni 3.62 -6.53 -0.85; Ta -3.96 6.33 1.25; N -4.79 2.05 5.57; N 4.91 -2.04 5.51; Si -4.32 1.80 -6.08; Ta 0.59 -3.32 6.96; Ta 5.46 -5.34 1.25; Ta 2.75 1.96 6.97; Ta -3.17 1.36 7.00; Ni -0.23 0.52 -7.93; Si -6.18 2.68 -4.31; Ni -7.92 1.16 -1.08; Si 6.63 -1.03 -4.62; Ta 6.52 -2.72 4.07; Ni -5.27 6.16 -0.96; N -3.71 4.69 5.58; N 3.83 -4.68 5.52; Ni 5.01 -1.63 -6.37; Ni 6.83 -4.54 -1.03; Ni 7.43 -2.29 -2.82; Si -1.06 2.74 -7.74; Si 1.45 -1.04 -8.09; Ta -4.24 -1.27 7.01; Ni -2.75 1.22 -7.77; Ta -2.10 4.00 7.00; Si -1.79 5.49 -6.02; Ta 3.55 -3.02 6.95; Ta 4.63 -0.39 6.97; N 0.11 0.01 8.37; N -7.73 1.75 2.72; Ni 4.84 -5.07 -4.61; N -6.68 4.42 2.69; Ni 2.32 1.15 -8.09; N 7.89 -1.74 2.64; Ni -7.10 4.63 -0.77; N 6.81 -4.37 2.68; Ta -3.98 6.36 4.14; Si -1.10 -2.91 -7.99; Ta 5.45 -5.36 4.10; Si -3.61 -0.93 -7.83; Ta -8.01 3.40 1.24; N -1.01 -2.64 8.39; N 1.18 2.65 8.39; N -1.79 2.31 8.39; Ni -5.23 3.95 -6.01; N -2.87 -0.31 8.42; N 1.94 -2.35 8.37; N 3.00 0.30 8.39; Ni -7.88 3.27 -2.72; Si -4.45 7.31 -2.70; Ni -7.88 1.17 -4.35; Si 5.98 -6.80 -0.92; Si 3.32 -5.68 -6.34; Ni -5.36 6.02 -4.39; Ni 4.85 -7.30 -2.86; Si 8.63 -3.24 -1.03; Ta 2.47 -5.66 6.98; Si -7.00 5.53 -2.78; Ta -6.95 6.13 1.24; Si 5.85 -3.80 -6.25; N -5.57 7.05 2.71; Ta -6.13 1.07 7.03; Ni -5.33 0.54 -7.72; Ta -5.05 3.71 7.03; Ni 4.92 0.47 -8.04; N 5.75 -7.02 2.71; Ni 2.41 -4.40 -8.06; Si 4.10 -2.91 -8.06; Si -3.61 4.58 -7.66; Ta -8.01 3.43 4.13; Ni 7.38 -4.41 -4.48; N -7.74 1.76 5.58; N -6.66 4.40 5.57; N 7.86 -1.75 5.53; Si -1.89 -0.01 -9.60; Si 0.59 1.87 -9.59; Ni -0.26 -1.64 -9.65; N 6.79 -4.38 5.54; N 0.88 -4.99 8.40; N -0.72 4.96 8.43; N 4.88 -2.04 8.37; Ta 6.51 -2.72 6.97; N -4.78 2.03 8.47; Ta -0.17 1.69 9.79; Ta -1.21 -0.96 9.83; Ta 9.58 -2.42 1.24; Ta 1.69 -0.73 9.88; Ni 7.54 -2.30 -6.24; Ta -6.93 6.07 4.12; Ni -2.80 -2.20 -9.58; Si 6.47 -6.61 -4.38; Si -6.22 2.70 -7.67; Ni -2.68 3.35 -9.31; Ni -0.16 4.12 -9.39; Ta -3.98 6.35 7.03; N 3.81 -4.67 8.38; Ta 5.44 -5.36 6.97; Si 3.34 -0.13 -9.79; Ni -7.80 3.26 -5.98; Ni 2.50 -2.28 -9.79; N -3.73 4.69 8.47; Ta 0.59 -3.37 9.82; Ta 2.74 1.96 9.85; Si 6.64 -1.02 -7.98; Si -4.38 7.32 -6.02; Si 0.79 -3.78 -9.71; Ta -3.15 1.38 9.89; Si -4.37 1.80 -9.37; Si 9.06 -2.92 -4.51; N -5.58 7.05 5.57; Ta 9.48 -2.43 4.11; N 5.71 -7.02 5.56; Ni 4.97 -5.09 -7.93; Si -6.94 5.43 -6.06; Ni 4.98 -7.21 -6.18; Ta -2.12 3.94 9.85; Ta 3.53 -3.03 9.80; Ta -4.18 -1.24 9.94; Ta 4.56 -0.36 9.86; Ni -7.88 1.19 -7.65; Ni 5.09 -1.67 -9.68; Ni -5.32 6.03 -7.68; Si -1.89 5.60 -9.43; Ta -8.01 3.42 7.01; Ni -0.49 0.79 -11.28; Ni -5.20 3.95 -9.27; Ni 2.02 1.13 -11.20; Si 1.17 -1.05 -11.34; Si -1.19 3.10 -11.06; Ta -6.93 6.07 7.01; N -7.73 1.75 8.45; Ni -2.91 1.42 -11.12; N -6.67 4.41 8.44; N 7.85 -1.74 8.43; N 6.80 -4.37 8.40; Ni 7.47 -4.44 -7.78; Ta 2.47 -5.66 9.92; Ta -6.17 0.99 9.92; Si -1.39 -3.00 -11.25; Si 3.46 -5.75 -9.62; Ta -5.10 3.72 9.94; Si -3.76 -0.81 -11.22; Ta 9.47 -2.43 7.01; Ta 6.46 -2.71 9.83; Si 6.63 -6.65 -7.74; Si 6.20 -4.05 -9.74; Ni 2.53 -4.43 -11.23; N -5.60 7.05 8.45; Ni -5.47 0.73 -11.06; Ta 5.39 -5.30 9.80; Si 9.14 -2.96 -7.81; Ni 5.00 0.54 -11.32; Si -3.83 3.83 -11.18; Si 4.28 -2.98 -11.32; Ni 7.66 -2.31 -9.57; Ta -4.05 6.40 9.94; Si -4.36 7.17 -9.41; Ni -7.77 3.24 -9.41; Si -6.86 5.42 -9.35; Ni 5.09 -7.29 -9.34; Si -6.25 2.99 -11.16; Si 6.69 -1.02 -11.29; Ta -8.02 3.42 9.88; N -9.62 4.12 8.42; Ni 5.11 -5.36 -11.23; Ta -6.98 6.09 9.88; Ni -5.23 5.79 -11.10; Ni -7.98 1.24 -11.10; Ta 9.48 -2.41 9.94; Si 8.61 -3.56 -11.24; Ni 7.59 -5.71 -11.40; Si 6.18 -7.78 -11.27"}, "run_times": ["relaxations with the learned potential PET-MAD, which propose the guest's sites, 4 runs (96 to 277 atoms): 335 to 932 s each on 16 vCPUs (AMD EPYC, Intel Xeon).", "r²SCAN relaxation, 11 runs (96 to 97 atoms): 163 to 411 s each on 8 vCPUs (AMD EPYC, Intel Xeon).", "r²SCAN single point, with a search for lower electronic states, in the DFT code, 3 runs (96 to 97 atoms): 541 to 1,703 s each on 8 vCPUs (AMD EPYC, Intel Xeon).", "PBEsol stresses of the perfect crystal, for its lattice, in the DFT code (8 atoms): 54 s on 16 vCPUs (AMD EPYC).", "PBEsol single point, with a search for lower electronic states, in the DFT code, 2 runs (96 to 97 atoms): 291 to 304 s each on 8 vCPUs (AMD EPYC).", "RPBE stresses of the perfect crystal, for its lattice, in the DFT code (8 atoms): 49 s on 16 vCPUs (AMD EPYC).", "RPBE single point, with a search for lower electronic states, in the DFT code, 2 runs (96 to 97 atoms): 344 to 359 s each on 8 vCPUs (AMD EPYC).", "r²SCAN relaxation, 12 runs (277 to 278 atoms): 880 to 3,107 s each on 16 vCPUs (AMD EPYC, AMD EPYC 9755, Intel Xeon).", "r²SCAN single point, with a search for lower electronic states, in the DFT code, 6 runs (277 to 278 atoms): 98 to 965 s each on one H100.", "r²SCAN relaxation, 18 runs (277 to 278 atoms): 27 to 69 s each on one H100.", "r²SCAN single point, with a search for lower electronic states, in the DFT code, 5 runs (278 atoms): 2,312 to 3,144 s each on 32 vCPUs (AMD EPYC, Intel Xeon).", "PBEsol single point, with a search for lower electronic states, in the DFT code, 6 runs (277 to 278 atoms): 45 to 85 s each on one H100.", "RPBE single point, with a search for lower electronic states, in the DFT code, 6 runs (277 to 278 atoms): 46 to 114 s each on one H100."]}